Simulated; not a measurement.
{"title": "The residual resistivity of TiAl (L10) with C between the sites, 5.9 for each 100 of all its sites", "composition, at.%": {"Ti": 47.2, "Al": 47.2, "C": 5.6}, "the perfect crystal": "TiAl (L10), P4/mmm (123)", "series": ["The residual resistivity of TiAl (L10) with C between the sites", "The residual resistivity of TiAl (L10) with defects, about 6 for each 100 of all the crystal's sites", "The residual resistivity of conductors with C between the sites, about 6 for each 100 of all the crystal's sites"], "method": "The Kubo–Greenwood formula, summed by our own script on the levels and velocities of plane-wave PAW DFT in VASP 6.6.1, in r²SCAN, PBEsol and LDA, all on structures that PBEsol relaxed at 520 eV on 2×2×2 k-points. Each method has one self-consistent run on each cell, on 8 other inequivalent k-points, at 400 eV, with a Gaussian smearing of 0.1 eV and the PBE PAW datasets C, Al and Ti_pv. The runs have no spin, and no moments were tried. A periodic cell conducts perfectly by itself, so each one's conductivity, as a mean over directions, was summed with an added scattering rate η of 0.1 to 0.5 eV (a Lorentzian's half width), and fitted to 1/(ρ + aη) + cη. The result is the cells' mean ρ, and the extrapolation is our own. The atoms are at rest, so it leaves out phonons, as well as grain boundaries, surfaces, spin–orbit coupling and localisation beyond the cell.", "structures found by": "Three supercells of different shapes each had 102 Ti and 102 Al sites. In each, 12 C atoms were put at random, but at least 2.45 Å apart, on images of one place. That place is the lowest that the learned potential PET-MAD found for a lone one, by relaxing it from 6 holes and points between neighbours. Each cell was shaken and relaxed on PET-MAD, and PBEsol then relaxed its atoms and its cell. The disorder is frozen in, and wasn't annealed. We didn't calculate whether the crystal would hold so much, or would hold it in this form, so a real film may instead have other defects, clusters or a second phase.", "our tests": "We compared about 680 of our results with about 3 defects for each 100 sites, in PBEsol, with the dilute limit by another method and program, which they needn't match exactly. In hosts with ample carriers, about 530 defects with no spin gave a median of 0.99 times that limit, with four fifths between 0.78 and 1.22 times, and all between 0.3 and 2.5. Another 70 weak scatterers, whose limit is under 5 µΩ·cm, gave 0.8 to 2.3 times, and 34 that were run with spin 0.2 to 1.9. In semimetals and other hosts with few carriers, 46 gave 0.1 to 3.3 times. That leaves out the cases that we call unresolved and ten whose guests lay in another place, and no larger amount was compared. The functionals share these errors, so their spread is no bound on them.", "lab check": "This method narrowly passed its lab check on crystals. r²SCAN (or PBEsol, for three with moments) was off by a factor of 1.32 on average, where our limit for passing is 1.35, against the measured residual resistivities of 21 crystals with 2 to 26% of vacancies or solutes. It gave 0.6 to 1.3 times the measured value, but 3.5 times for one nitride whose perfect crystal is unstable. It put in the right order all ten pairs that differ only in amount, and whose measured values differ by over 20%. None had interstitials or exchanged atoms, and none was of NiAl, TiN, Ru, Mo, Rh or Ir.", "doubts": ["These cells have no spin, though r²SCAN gives their host or guest moments in some of our other runs. So r²SCAN's value may not be for its own lowest state."], "results": {"r²SCAN": {"the residual resistivity, in µΩ·cm": 46.3, "the same from each cell alone, µΩ·cm": [44.4, 49.6, 45.0], "the same from η of 0.2 to 0.6 eV, µΩ·cm": 52.7, "the same for the perfect crystal, which should give zero, µΩ·cm": 2.1, "states at the Fermi level, per eV and atom": 0.71, "the perfect crystal's states there": 0.75}, "PBEsol": {"the residual resistivity, in µΩ·cm": 44.0, "the same from each cell alone, µΩ·cm": [42.6, 46.9, 42.5], "the same from η of 0.2 to 0.6 eV, µΩ·cm": 50.2, "the same for the perfect crystal, which should give zero, µΩ·cm": 2.7, "states at the Fermi level, per eV and atom": 0.81, "the perfect crystal's states there": 0.89}, "LDA": {"the residual resistivity, in µΩ·cm": 43.6, "the same from each cell alone, µΩ·cm": [42.5, 46.7, 41.8], "the same from η of 0.2 to 0.6 eV, µΩ·cm": 49.9, "the same for the perfect crystal, which should give zero, µΩ·cm": 2.8, "states at the Fermi level, per eV and atom": 0.81, "the perfect crystal's states there": 0.91}}, "the methods' range, as % of their mean": 6, "the resistivity over the number of defects for each 100 of all the sites, µΩ·cm": {"r²SCAN": 7.9, "PBEsol": 7.5, "LDA": 7.4}, "the relaxed cells, in PBEsol": {"density, g/cm³": 3.93, "the perfect crystal's density, g/cm³": 3.94, "swelling over the perfect crystal with as many sites, % by volume (unsure by 0.5 points or more)": 2.2, "a guest's mean number of host atoms within 1.25 times its distance from the second nearest": {"Al": 2.0, "Ti": 4.0}, "the largest principal strain of any cell against the perfect crystal, at equal volumes, % (unsure by up to 2 points)": 2.3, "rms move of the atoms from their sites, Å": 0.06, "shortest and typical distance from an atom of the first element to the nearest of the second, Å": {"C–C": [2.92, 3.15], "C–Al": [2.0, 2.02], "C–Ti": [2.03, 2.06], "Al–Al": [2.76, 2.8], "Al–Ti": [2.7, 2.8], "Ti–Ti": [2.75, 2.79]}}, "the first cell": {"vectors, Å": [[-0.007, 11.357, -7.986], [-14.214, -2.834, -3.998], [-5.685, 8.523, 11.98]], "atoms, Å": [["C", -11.43, 8.51, 2.01], ["C", -8.53, 5.62, 2.01], ["C", -5.6, 5.68, 1.97], ["C", -5.66, 0.04, -2.01], ["C", -11.39, 11.43, 2.0], ["C", -5.7, 8.6, 5.98], ["C", -16.97, 2.81, 2.0], ["C", -17.13, 5.7, 5.97], ["C", -14.17, 5.69, 5.96], ["C", -5.7, 8.52, -6.0], ["C", -14.28, 17.02, 2.01], ["C", -5.73, 5.61, 6.01], ["Al", -17.03, 14.15, -3.96], ["Al", -17.0, 5.74, 0.04], ["Al", -17.06, 5.74, 3.94], ["Al", -17.14, 17.04, 0.01], ["Al", -17.06, 8.55, 0.01], ["Al", -17.07, 8.61, 4.02], ["Al", -17.04, 11.3, -4.01], ["Al", -17.08, 11.36, -0.03], ["Al", -17.08, 11.41, 4.01], ["Al", -17.11, 14.15, -0.06], ["Al", -14.24, 0.03, -4.01], ["Al", -14.19, 11.32, -7.99], ["Al", -14.22, 2.86, -3.99], ["Al", -14.15, 2.82, 0.01], ["Al", -14.16, 14.14, -3.97], ["Al", -14.22, 5.7, -7.99], ["Al", -14.21, 5.69, -3.97], ["Al", -14.21, 5.67, 0.02], ["Al", -14.19, 5.69, 3.96], ["Al", -14.21, 17.03, 0.0], ["Al", -14.22, 8.51, -8.0], ["Al", -14.21, 8.5, -3.97], ["Al", -14.26, 8.51, 0.01], ["Al", -14.25, 8.58, 4.02], ["Al", -14.24, 8.59, 7.97], ["Al", -14.19, 11.31, -3.97], ["Al", -14.27, 11.36, -0.01], ["Al", -14.27, 11.4, 4.0], ["Al", -14.24, 14.16, -0.03], ["Al", -14.27, 14.2, 3.98], ["Al", -11.42, 0.06, -4.02], ["Al", -11.39, 11.33, -8.01], ["Al", -11.38, 2.88, -3.99], ["Al", -11.37, 2.81, -0.01], ["Al", -11.37, 14.13, -3.97], ["Al", -11.41, 5.69, -7.99], ["Al", -11.38, 5.7, -3.96], ["Al", -11.4, 5.63, 0.0], ["Al", -11.38, 5.64, 4.02], ["Al", -11.33, 17.03, -0.01], ["Al", -11.43, 8.51, -8.01], ["Al", -11.38, 8.51, -3.96], ["Al", -11.39, 8.49, -0.02], ["Al", -11.39, 8.53, 4.04], ["Al", -11.36, 8.57, 7.94], ["Al", -11.37, 11.31, -3.96], ["Al", -11.37, 11.38, -0.04], ["Al", -11.39, 11.41, 4.03], ["Al", -11.35, 14.2, 0.0], ["Al", -11.38, 14.21, 3.99], ["Al", -8.59, 0.02, -0.03], ["Al", -8.54, 2.89, -3.99], ["Al", -8.54, 2.81, 0.0], ["Al", -8.55, 14.1, -4.01], ["Al", -8.54, 5.7, -3.97], ["Al", -8.53, 5.67, -0.03], ["Al", -8.57, 5.64, 4.03], ["Al", -8.55, 5.67, 7.96], ["Al", -8.6, 8.51, -7.96], ["Al", -8.57, 8.51, -3.97], ["Al", -8.49, 8.53, 0.02], ["Al", -8.55, 8.58, 4.0], ["Al", -8.55, 8.55, 7.96], ["Al", -8.54, 11.31, -3.99], ["Al", -8.49, 11.36, 0.01], ["Al", -8.52, 11.41, 3.99], ["Al", -8.55, 11.42, 7.97], ["Al", -8.51, 14.19, -0.02], ["Al", -8.5, 14.22, 3.99], ["Al", -8.49, 17.04, 3.97], ["Al", -5.68, 0.03, 0.02], ["Al", -5.69, 2.9, -4.0], ["Al", -5.66, 2.86, 0.0], ["Al", -5.67, 14.11, -4.01], ["Al", -5.69, 5.68, -3.99], ["Al", -5.64, 5.7, -0.04], ["Al", -5.66, 5.63, 3.99], ["Al", -5.74, 16.98, 0.03], ["Al", -5.67, 8.5, -8.03], ["Al", -5.69, 8.52, -3.97], ["Al", -5.66, 8.55, 0.02], ["Al", -5.66, 8.59, 3.96], ["Al", -5.74, 8.57, 8.0], ["Al", -5.68, 11.34, -4.02], ["Al", -5.67, 11.34, 0.0], ["Al", -5.68, 11.43, 4.0], ["Al", -5.71, 11.45, 7.99], ["Al", -5.69, 14.14, -0.02], ["Al", -5.68, 14.22, 3.97], ["Al", -5.7, 17.03, 3.95], ["Al", -2.81, 0.02, -0.03], ["Al", -2.82, 2.87, 0.0], ["Al", -2.79, 14.12, -3.98], ["Al", -2.83, 5.7, -3.99], ["Al", -2.8, 5.7, 0.02], ["Al", -2.75, 5.67, 3.98], ["Al", -2.81, 8.52, -3.99], ["Al", -2.83, 8.52, 0.02], ["Al", -2.83, 11.34, -4.0], ["Al", -2.84, 11.33, 0.0], ["Al", -5.73, 8.53, 11.94], ["Al", -14.22, 2.89, -7.98], ["Ti", -15.65, 4.26, 5.97], ["Ti", -15.64, 7.16, 2.05], ["Ti", -15.65, 7.12, 6.03], ["Ti", -10.04, -1.39, -2.08], ["Ti", -15.69, 9.97, 2.0], ["Ti", -15.66, 10.01, 6.01], ["Ti", -15.64, 12.73, -2.04], ["Ti", -15.7, 12.77, 1.97], ["Ti", -9.97, 4.3, -5.96], ["Ti", -15.73, 15.55, 1.92], ["Ti", -12.79, 1.42, -2.01], ["Ti", -12.74, 12.73, -5.98], ["Ti", -12.79, 4.25, -2.0], ["Ti", -12.78, 4.2, 2.04], ["Ti", -12.73, 15.57, -1.97], ["Ti", -12.8, 7.11, -5.97], ["Ti", -12.8, 7.08, -1.96], ["Ti", -12.87, 7.02, 2.03], ["Ti", -12.73, 7.17, 6.02], ["Ti", -7.13, -1.41, -2.0], ["Ti", -12.79, 9.92, -5.98], ["Ti", -12.8, 9.92, -1.94], ["Ti", -12.85, 9.98, 2.0], ["Ti", -12.81, 10.0, 5.99], ["Ti", -7.15, 1.5, -2.01], ["Ti", -12.78, 12.73, -1.96], ["Ti", -12.88, 12.85, 1.99], ["Ti", -12.81, 12.79, 5.97], ["Ti", -12.77, 15.6, 1.98], ["Ti", -7.18, 7.07, -6.0], ["Ti", -9.99, 1.45, -2.03], ["Ti", -9.96, 12.71, -5.98], ["Ti", -9.95, 4.26, -1.97], ["Ti", -10.01, 4.15, 2.0], ["Ti", -9.95, 15.59, -2.04], ["Ti", -10.0, 7.11, -6.0], ["Ti", -9.95, 7.09, -1.92], ["Ti", -9.99, 7.06, 1.99], ["Ti", -9.96, 7.11, 5.95], ["Ti", -9.91, 18.43, 2.01], ["Ti", -10.0, 9.92, -6.01], ["Ti", -9.94, 9.92, -1.93], ["Ti", -9.97, 9.96, 1.99], ["Ti", -9.99, 9.98, 5.97], ["Ti", -4.22, 1.51, -2.01], ["Ti", -9.94, 12.75, -1.96], ["Ti", -9.89, 12.86, 1.99], ["Ti", -9.96, 12.79, 5.96], ["Ti", -9.93, 15.63, 2.02], ["Ti", -4.22, 7.07, -5.99], ["Ti", -7.12, 12.74, -6.02], ["Ti", -7.1, 4.29, -1.95], ["Ti", -7.05, 4.22, 2.02], ["Ti", -7.18, 15.49, -2.05], ["Ti", -7.1, 7.11, -1.98], ["Ti", -7.08, 7.09, 2.06], ["Ti", -7.14, 7.12, 5.93], ["Ti", -7.13, 7.11, 9.91], ["Ti", -7.19, 9.96, -6.05], ["Ti", -7.1, 9.92, -2.01], ["Ti", -7.07, 9.98, 2.03], ["Ti", -7.17, 10.07, 5.98], ["Ti", -7.13, 9.97, 9.94], ["Ti", -7.09, 12.71, -2.01], ["Ti", -7.07, 12.79, 1.99], ["Ti", -7.1, 12.85, 6.0], ["Ti", -1.43, 4.3, -2.0], ["Ti", -7.11, 15.61, 1.95], ["Ti", -7.07, 15.65, 5.98], ["Ti", -1.4, 9.94, -6.0], ["Ti", -4.25, 1.41, 1.96], ["Ti", -4.25, 4.31, -1.98], ["Ti", -4.15, 4.21, 2.06], ["Ti", -4.24, 15.56, -2.03], ["Ti", -4.25, 7.12, -2.0], ["Ti", -4.16, 7.16, 2.08], ["Ti", -4.29, 7.06, 6.01], ["Ti", -18.57, 4.22, 5.89], ["Ti", -4.21, 9.97, -6.03], ["Ti", -4.26, 9.93, -2.02], ["Ti", -4.25, 9.97, 2.04], ["Ti", -4.24, 10.06, 6.03], ["Ti", -18.57, 7.18, 5.95], ["Ti", -4.25, 12.71, -2.0], ["Ti", -4.26, 12.77, 1.98], ["Ti", -18.49, 10.02, 1.99], ["Ti", -12.82, 1.49, -5.98], ["Ti", -4.28, 15.57, 1.93], ["Ti", -18.49, 12.8, 1.98], ["Ti", -12.84, 7.09, -10.04], ["Ti", -1.42, 12.77, -6.0], ["Ti", -15.58, 1.42, -1.97], ["Ti", -15.51, 12.7, -5.98], ["Ti", -1.41, 7.12, -1.98], ["Ti", -15.59, 4.27, -1.96], ["Ti", -15.54, 4.3, 2.05], ["Ti", -15.63, 7.09, -5.98], ["Ti", -15.64, 7.1, -2.0], ["Ti", -15.61, 9.89, -5.99], ["Ti", -15.65, 9.92, -2.0], ["Ti", -12.84, -1.42, -2.06], ["Ti", -12.8, 4.3, -5.97]]}, "run_times": ["relaxations with the learned potential PET-MAD, and not DFT, 5 runs (59 to 216 atoms): 39 to 71 s each on 4 vCPUs (AMD EPYC).", "PBEsol relaxation, in VASP, 4 runs (204 to 216 atoms): 928 to 3,522 s each on 32 vCPUs (AMD EPYC, Intel Xeon).", "r²SCAN single point with optical matrix elements, in VASP, 6 runs (204 to 216 atoms): 2,212 to 5,880 s each on 32 vCPUs (AMD EPYC, Intel Xeon).", "PBEsol single point with optical matrix elements, in VASP, 6 runs (204 to 216 atoms): 2,200 to 3,695 s each on 32 vCPUs (AMD EPYC, Intel Xeon).", "LDA single point with optical matrix elements, in VASP, 6 runs (204 to 216 atoms): 1,680 to 5,111 s each on 32 vCPUs (AMD EPYC)."]}